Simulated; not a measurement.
{"formula": "RbNaPdSb2", "space_group": "Cmcm", "property": "optical response and colour of a metal", "method": {"name": "r²SCAN+rVV10", "program": "dft", "known_error": "In our tests on 21 metals, its reflectance near 633 nm missed the measured one by 4 percentage points in the median, but by 19 to 28 in copper, TiN and AuAl₂, and in an earlier test by 38 in VN."}, "notes": ["The spectrum is that of independent particles, without local fields or spin–orbit coupling. The free electrons' damping isn't calculated, but taken as 0.1 eV. The transitions between bands are smeared by 0.1 eV, and their lifetimes, which would smooth peaks and dips, are left out.", "A reflectance is a flat surface's at normal incidence, and the colour is that of its mirror reflection in daylight. They and ε are means over polarisations. The film is free-standing and has that mean ε, and the sunlight is AM1.5G. The sphere is far smaller than the wavelength, and a value for a range is a mean over photon energy.", "The lowest plasmon is taken as the first energy at which ε₁ rises through zero with an ε₂ under 2, or under 5 if that zero is sharp. The strongest peak of energy loss can lie far higher. Over 8 eV ε₁ often grazes zero, so the plasmon can be many eV wide, and another zero could have counted. Its energy hasn't been tested against measurement."], "structure": {"cell": {"a": 6.128, "b": 17.194, "c": 5.725}, "sites": [["Rb", "4c", 0, 0.2015, 0.25], ["Na", "4c", 0, 0.5648, 0.25], ["Pd", "4a", 0, 0, 0], ["Sb", "8g", 0.2604, 0.903, 0.25]], "relaxed_in": "r²SCAN+rVV10", "starting_structure": "a calculated one, made by putting other elements into a structure from the Materials Project or the Crystallography Open Database and relaxing it with the learned potential PET-OMat"}, "values": {"unscreened_plasma_energy_of_free_electrons_eV": 1.98, "least_unscreened_plasma_energy_over_polarisations_eV": 0.37, "polarisation_of_plasmon_and_onset": "along a", "lowest_plasmon_eV": 9.63, "interband_onset_eV": null, "reflectance_percent": {"450 nm": 42, "550 nm": 55, "633 nm": 55, "650 nm": 54}, "permittivity_at_633_nm": {"ε1": 2.2, "ε2": 19}, "interband_ε2": {"0.5 eV": 1.9, "0.75 eV": 16, "1 eV": 14, "1.25 eV": 20, "1.5 eV": 16, "2 eV": 19, "3 eV": 6.4, "5 eV": 3.8}, "colour_CIELAB": {"L*": 77, "a*": 0, "b*": 12, "C*": 12}, "sunlight_absorbed_by_an_opaque_piece_percent": 55, "daylight_through_a_10_nm_film_percent": 33, "width_of_hyperbolic_range_eV": 0.26, "absorption_of_a_small_sphere_in_water_um2_per_um3": {"400 to 700 nm": 20, "700 to 1350 nm": 2.5}, "mean_interband_ε2_from_800_to_2500_nm": 15}, "ground_state": {"method": "r²SCAN+rVV10", "program": "dft", "energy_above_hull_meV_per_atom": 48, "magnetic_order": "none"}, "notes_on_the_results": {"notes": ["The free electrons' plasma energy is 1.98 eV (2.7 along a, 0.4 along b and 2.1 along c). The plasmon is given for light polarised along a, where the crystal conducts best. That polarisation's ε₁ first rises through zero at 0.38 eV, but with an ε₂ of 14 that is too damped to count as a plasmon. The lowest zero that is sharp, or has little loss, is the plasmon at 9.63 eV. By axis, the lowest plasmons are: none under 8 eV (a zero at 0.38 eV is too damped) along a, none under 8 eV (a zero at 2.34 eV is too damped) along b and 0.63 eV along c.", "Up to 8 eV, the mean ε₂ of the transitions between bands has local peaks of 21 at 0.9 eV, 21 at 1.3 eV, 19 at 1.9 eV and 7.9 at 3.4 eV. For light polarised along a, the ε₂ of the transitions between bands is already over 1 at 0.3 eV, the lowest energy that is looked at, so no onset is given. A clear window, in which it stays under 1 just above the plasmon, is looked for only where the plasmon lies under 5 eV.", "At 633 nm, by axis, ε is −15 + 23i along a, 16 + 16i along b and 5.7 + 18i along c. Depending on the polarisation, it reflects 70% along a, 45% along b and 48% along c, a contrast of 25 points.", "The absorption of a small sphere of it in water has no strong, clear peak between 0.5 and 5 eV, but rises to 75 μm² per μm³ by 5 eV. The sphere's plasmon needs ε₁ near −3.5 and a small ε₂.", "From 0.3 eV, the lowest energy that is looked at, to 0.56 eV the crystal is hyperbolic: ε₁ is negative for one polarisation and positive for another, and in both larger in size than ε₂. The loss matters least at 0.36 eV, where ε is −6.6 + 16i along a, 9.5 + 0.75i along b and −23 + 9.7i along c. Its upper end is set by the negative ε₁, and just beyond it ε is −2.7 + 2.8i along c."]}, "run_times": {"this_property": ["r²SCAN+rVV10 single point with independent-particle optics (10 atoms, 192 k-points, 96-point k-mesh for the optics, 159 bands, k·p interpolation between the k-points): 4.3 min on 4 vCPUs (Intel Xeon)."]}}